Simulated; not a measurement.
{"material": "amorphous SiO₂/largely crystalline HfO₂ with an oxide layer of 50% Gd and 50% P", "family": "dipole layers between amorphous silica and largely crystalline hafnia", "design": {"dopant": "P", "codopant": "Gd", "share": 50}, "added_cations_1e14_per_cm2": {"Gd": 3.63, "P": 3.63}, "method": "Learned potentials made this structure. NEP89 quenched the two films, and PET-MAD relaxed them, and then, with every mass set to 25 u, melted the middle of the stack at 5000 K, held it at 3200 K for 4.5 ps, cooled it to 1400 K in 9 ps and then to 100 K, and relaxed it. r²SCAN in VASP at 420 eV (PAW, Γ point, dipole correction) then relaxed it for up to 12 steps, towards 0.12 eV/Å. Atoms tagged 0 stayed where the potentials put them, and those tagged 2 moved as one body. A threshold shift is the vacuum step of a blank, which is the same stack with a layer of HfO₂, less this stack's. The learned potential is poor for open 4f shells, so it melted Y in place of Gd, and only the DFT relaxation tells the two apart. There Gd is trivalent, with its 4f electrons held in the core, so their levels are left out of the gap. In trials with P alone, no chain of bonds joined the silica to the hafnia in 3 of 16 cells. The shift of such a cell is that of two separate faces with the oxide between them, and not of a bonded gate stack. Our DFT code has no PAW file of Eu, Gd or Yb with 4f in the core, so VASP calculated these cells. The undoped ones are our DFT code's.", "check_against_measurements": "This method missed its check: for six elements, differences between mean shifts were 0.32 V off, where 0.25 was allowed and predicting no change gives 0.44. That supports a large change's direction, and not its size. The other quantities are unchecked. Measured with Gd alone, in other stacks: about −0.35 V from a cap of unknown dose, though +0.11 V without the gate's silicon overlayer (Caraveo-Frescas et al., Applied Physics Letters, 2012). No measured shift was compared for P.", "limits": "There is no silicon channel, gate metal or fixed charge, and the layer was put at the interface by hand. The potentials have no explicit long-range electrostatics. PET-MAD's energies favour large dipoles more than r²SCAN's do, so it probably exaggerates differences between layers. The slab's free faces can set its gap. The melt's height is fixed by an assumed volume for each oxide, which the added thickness mostly repeats.", "note": "This is one small glass. Its step scatters from glass to glass by 0.6 to 1.2 V, depending on the layer, so only the mean of many is a prediction. A state's shares are of its weight inside VASP's PAW spheres, and another division would give other shares.", "zero_of_the_shifts": "The blank only adds HfO₂ to HfO₂, which should shift nothing, yet its vacuum step lies 0.26 ± 0.05 V from that of the stack with no layer, for an unknown cause. So the zero of these shifts is unsure by about that much, and those from the blank were mostly more negative than the measured ones.", "threshold_shift_of_all_cells_V": {"mean": -0.364, "standard_error": 0.089, "cells": 127, "mean_from_the_stack_with_no_layer": -0.092}, "r2SCAN": {"vacuum_step_hafnia_less_silica_eV": -2.67, "slab_gap_eV": 3.837, "highest_filled_state_shares": {"O": 0.96, "Si": 0.0, "Hf": 0.01, "P": 0.0, "Gd": 0.03}, "lowest_empty_state_shares": {"O": 0.15, "Si": 0.0, "Hf": 0.85, "P": 0.0, "Gd": 0.0}, "threshold_shift_V": 0.726, "largest_force_left_eV_per_angstrom": 0.086, "dopants": {"Gd": {"effective_coordination_number": 5.03, "oxygen_bond_angstrom": 2.278, "share_of_its_oxygens_on_Si": 0.32, "share_of_its_oxygens_on_Hf": 0.41}, "P": {"effective_coordination_number": 3.92, "oxygen_bond_angstrom": 1.538, "share_of_its_oxygens_on_Si": 0.12, "share_of_its_oxygens_on_Hf": 0.44}}, "Si_O_Si_bridges": 44, "oxygens_on_one_Si": 8, "O_O_bonds": 0}, "structure_from_the_learned_potentials": {"cell_angstrom": [10.5, 10.5, 30.0], "elements": "O O O O O Si Si O Si Si Si Si O O O O O O Si O O O Si O Si Si O Si Si O O O O O O Si O O O O Si O O O O Si Si Si O O O Si Si Si O O O O O O O Si O O O Si O O Si Si O O Hf Hf O Hf Hf O Hf O O O O O Hf O O O O Hf O O Hf Hf Hf Hf Hf O Hf O O Hf Hf O O O O O O O O Hf O O Hf O Hf O O O O O Hf O O Hf O O O O O Hf O O O O Hf O Hf O O O Hf O P Gd O O O P O P O O O O O O O Gd P O Gd Gd O O O O", "tags": "111000101010110100111100010011000101110011101011010100111101110001110000212121122211121111122121111122212111222222222221211111122122211121121222111111111111111111111111", "positions_angstrom": [[7.5, 0.756, 9.959], [1.255, 7.959, 9.664], [10.453, 8.528, 12.663], [3.056, 2.138, 5.328], [9.836, 2.84, 7.621], [6.588, 8.017, 8.578], [9.397, 8.243, 11.505], [6.633, 6.939, 7.374], [2.794, 8.243, 9.334], [5.746, 5.693, 6.886], [6.294, 4.136, 12.387], [9.728, 3.36, 6.067], [9.344, 9.536, 10.507], [0.582, 2.288, 12.339], [7.892, 8.933, 8.423], [2.387, 0.471, 11.32], [4.562, 0.267, 6.496], [6.863, 2.815, 7.561], [6.741, 6.937, 11.537], [2.616, 2.962, 10.806], [6.917, 2.644, 11.954], [6.418, 7.328, 10.007], [1.737, 2.535, 6.162], [1.404, 1.349, 7.238], [3.181, 6.99, 6.741], [0.597, 6.492, 9.922], [0.522, 5.616, 8.57], [4.098, 9.515, 7.362], [9.333, 10.476, 15.998], [3.862, 9.526, 12.88], [2.936, 9.624, 8.514], [5.341, 8.984, 8.251], [10.031, 4.957, 6.192], [9.022, 0.459, 17.483], [1.696, 6.51, 6.34], [1.445, 1.824, 11.067], [3.737, 8.235, 10.626], [2.748, 7.15, 12.804], [3.284, 7.019, 8.376], [5.412, 4.876, 8.247], [3.824, 0.493, 12.107], [0.562, 1.651, 9.728], [7.09, 5.365, 11.634], [1.871, 3.975, 6.931], [4.795, 4.169, 11.71], [6.883, 3.196, 5.966], [1.852, 5.749, 12.565], [3.502, 3.334, 12.111], [3.531, 8.483, 6.24], [2.612, 4.361, 13.04], [0.426, 2.668, 5.206], [3.99, 8.053, 12.185], [5.512, 3.273, 8.361], [0.095, 1.511, 8.194], [9.692, 6.881, 10.602], [7.902, 7.911, 12.088], [1.546, 5.695, 10.98], [9.265, 5.258, 17.311], [6.562, 4.777, 5.837], [5.249, 0.546, 11.303], [7.914, 10.298, 15.168], [8.536, 10.178, 9.263], [9.449, 0.382, 8.096], [4.343, 6.039, 6.161], [8.344, 2.953, 5.359], [6.386, 1.61, 10.783], [5.6, 2.607, 9.788], [5.374, 7.25, 12.441], [0.892, 5.282, 7.032], [4.426, 1.811, 6.119], [4.299, 2.592, 7.542], [5.72, 2.302, 5.271], [7.382, 1.771, 24.364], [0.422, 3.082, 20.74], [2.129, 0.628, 24.783], [3.827, 8.151, 20.674], [3.881, 1.778, 24.363], [0.418, 4.428, 19.24], [9.11, 5.523, 19.462], [2.126, 5.881, 24.791], [0.379, 3.031, 22.785], [9.129, 8.321, 24.732], [3.94, 4.469, 19.16], [6.174, 8.404, 14.887], [3.81, 2.998, 20.588], [5.634, 0.627, 24.786], [2.053, 4.914, 16.983], [9.412, 1.821, 20.434], [1.875, 1.782, 20.42], [7.506, 2.907, 20.668], [9.139, 4.242, 21.173], [0.377, 5.556, 22.976], [3.877, 7.031, 24.361], [2.171, 5.44, 19.075], [9.13, 9.689, 23.254], [5.853, 5.483, 18.752], [8.884, 0.154, 19.419], [5.646, 3.73, 21.096], [9.46, 7.359, 16.828], [7.441, 9.267, 19.21], [9.127, 5.879, 24.794], [0.378, 1.774, 24.364], [5.63, 9.692, 23.258], [5.571, 9.316, 21.103], [5.629, 5.883, 24.79], [2.137, 9.482, 21.114], [1.739, 0.8, 17.303], [2.2, 4.251, 21.114], [7.382, 0.306, 22.966], [5.628, 3.07, 24.738], [9.13, 3.066, 24.746], [2.128, 9.695, 23.254], [2.126, 8.322, 24.727], [0.378, 8.282, 22.774], [7.38, 7.028, 24.363], [0.378, 0.309, 22.968], [9.129, 4.438, 23.271], [7.388, 3.029, 22.785], [5.625, 8.324, 24.733], [9.112, 9.453, 21.144], [3.88, 8.283, 22.775], [5.358, 6.814, 20.319], [0.299, 8.212, 20.567], [2.074, 6.97, 20.44], [6.935, 4.56, 16.576], [7.275, 7.956, 20.638], [9.064, 3.801, 15.253], [7.384, 8.278, 22.776], [3.878, 5.556, 22.978], [1.954, 2.353, 15.307], [3.882, 0.309, 22.97], [5.629, 4.444, 23.268], [2.131, 3.069, 24.738], [7.069, 1.283, 19.69], [3.682, 9.3, 19.039], [7.51, 4.176, 19.174], [0.377, 7.03, 24.36], [0.355, 9.83, 19.278], [2.23, 0.197, 19.225], [9.128, 0.622, 24.784], [7.768, 8.445, 16.799], [7.381, 5.555, 22.977], [2.126, 4.442, 23.267], [3.881, 3.031, 22.781], [1.52, 0.991, 15.776], [5.593, 10.422, 18.828], [0.614, 5.727, 13.552], [2.054, 10.291, 15.021], [2.562, 7.064, 17.858], [2.258, 6.36, 16.509], [7.504, 6.679, 19.011], [8.344, 4.837, 16.081], [10.265, 7.197, 18.711], [4.082, 1.436, 19.388], [3.221, 6.645, 15.374], [3.808, 1.929, 12.917], [5.925, 10.162, 16.702], [6.129, 4.523, 13.915], [10.123, 9.054, 15.839], [1.252, 8.364, 14.282], [6.863, 9.306, 15.871], [5.218, 6.414, 17.28], [0.475, 3.49, 14.106], [5.7, 6.216, 15.214], [10.425, 1.066, 15.411], [0.868, 6.923, 16.016], [9.149, 6.932, 20.955], [8.31, 6.253, 15.388]]}, "structure_after_r2SCAN": {"cell_angstrom": [10.5, 10.5, 30.0], "elements": "O O O O O Si Si O Si Si Si Si O O O O O O Si O O O Si O Si Si O Si Si O O O O O O Si O O O O Si O O O O Si Si Si O O O Si Si Si O O O O O O O Si O O O Si O O Si Si O O Hf Hf O Hf Hf O Hf O O O O O Hf O O O O Hf O O Hf Hf Hf Hf Hf O Hf O O Hf Hf O O O O O O O O Hf O O Hf O Hf O O O O O Hf O O Hf O O O O O Hf O O O O Hf O Hf O O O Hf O P Gd O O O P O P O O O O O O O Gd P O Gd Gd O O O O", "tags": "111000101010110100111100010011000101110011101011010100111101110001110000212121122211121111122121111122212111222222222221211111122122211121121222111111111111111111111111", "positions_angstrom": [[7.512, 0.732, 9.959], [1.273, 7.933, 9.705], [10.457, 8.486, 12.684], [3.056, 2.138, 5.328], [9.836, 2.84, 7.621], [6.588, 8.017, 8.578], [9.4, 8.218, 11.517], [6.633, 6.939, 7.374], [2.799, 8.24, 9.338], [5.746, 5.693, 6.886], [6.323, 4.091, 12.381], [9.728, 3.36, 6.067], [9.34, 9.508, 10.519], [0.629, 2.195, 12.375], [7.892, 8.933, 8.423], [2.407, 0.412, 11.295], [4.562, 0.267, 6.496], [6.863, 2.815, 7.561], [6.759, 6.9, 11.531], [2.629, 2.906, 10.81], [6.925, 2.6, 11.943], [6.444, 7.324, 10.011], [1.737, 2.535, 6.162], [1.404, 1.349, 7.238], [3.181, 6.99, 6.741], [0.6, 6.467, 9.934], [0.522, 5.616, 8.57], [4.098, 9.515, 7.362], [9.372, 10.389, 16.071], [3.873, 9.468, 12.878], [2.936, 9.624, 8.514], [5.341, 8.984, 8.251], [10.031, 4.957, 6.192], [9.02, 0.362, 17.556], [1.696, 6.51, 6.34], [1.458, 1.765, 11.064], [3.754, 8.207, 10.624], [2.79, 7.064, 12.804], [3.284, 7.019, 8.376], [5.412, 4.876, 8.247], [3.839, 0.431, 12.093], [0.553, 1.634, 9.737], [7.1, 5.321, 11.61], [1.871, 3.975, 6.931], [4.805, 4.124, 11.756], [6.883, 3.196, 5.966], [1.866, 5.683, 12.576], [3.514, 3.266, 12.115], [3.531, 8.483, 6.24], [2.613, 4.285, 13.044], [0.426, 2.668, 5.206], [4.004, 7.998, 12.178], [5.512, 3.273, 8.361], [0.095, 1.511, 8.194], [9.694, 6.859, 10.612], [7.912, 7.866, 12.114], [1.517, 5.64, 11.004], [9.233, 5.149, 17.37], [6.562, 4.777, 5.837], [5.257, 0.502, 11.283], [7.975, 10.225, 15.201], [8.55, 10.162, 9.264], [9.449, 0.382, 8.096], [4.343, 6.039, 6.161], [8.344, 2.953, 5.359], [6.388, 1.577, 10.766], [5.601, 2.59, 9.785], [5.389, 7.195, 12.435], [0.892, 5.282, 7.032], [4.426, 1.811, 6.119], [4.299, 2.592, 7.542], [5.72, 2.302, 5.271], [7.342, 1.56, 24.389], [0.383, 2.944, 20.77], [2.089, 0.417, 24.808], [3.794, 8.0, 20.701], [3.841, 1.567, 24.389], [0.39, 4.326, 19.305], [9.059, 5.373, 19.493], [2.086, 5.67, 24.816], [0.339, 2.82, 22.81], [9.089, 8.11, 24.758], [3.92, 4.322, 19.212], [6.236, 8.343, 14.855], [3.775, 2.847, 20.627], [5.594, 0.416, 24.812], [2.056, 4.809, 17.024], [9.384, 1.694, 20.434], [1.82, 1.65, 20.427], [7.472, 2.752, 20.699], [9.097, 4.08, 21.208], [0.336, 5.345, 23.002], [3.837, 6.82, 24.386], [2.152, 5.289, 19.112], [9.09, 9.478, 23.28], [5.82, 5.338, 18.746], [8.864, 0.002, 19.48], [5.608, 3.56, 21.153], [9.447, 7.254, 16.868], [7.43, 9.109, 19.248], [9.087, 5.668, 24.819], [0.338, 1.563, 24.389], [5.59, 9.481, 23.283], [5.539, 9.131, 21.15], [5.589, 5.672, 24.816], [2.11, 9.317, 21.157], [1.757, 0.675, 17.37], [2.164, 4.081, 21.159], [7.342, 0.095, 22.991], [5.588, 2.858, 24.763], [9.09, 2.855, 24.772], [2.088, 9.484, 23.28], [2.086, 8.111, 24.752], [0.338, 8.071, 22.799], [7.34, 6.817, 24.388], [0.338, 0.098, 22.994], [9.089, 4.227, 23.297], [7.348, 2.818, 22.81], [5.585, 8.113, 24.758], [9.08, 9.286, 21.185], [3.84, 8.072, 22.8], [5.3, 6.67, 20.313], [0.263, 8.044, 20.591], [2.042, 6.813, 20.471], [6.918, 4.466, 16.627], [7.23, 7.8, 20.66], [9.062, 3.701, 15.321], [7.344, 8.067, 22.802], [3.838, 5.344, 23.003], [2.014, 2.234, 15.373], [3.842, 0.098, 22.996], [5.589, 4.232, 23.294], [2.091, 2.858, 24.764], [7.048, 1.109, 19.772], [3.646, 9.158, 19.084], [7.465, 4.024, 19.22], [0.337, 6.819, 24.386], [0.329, 9.682, 19.346], [2.199, 0.046, 19.281], [9.088, 0.412, 24.81], [7.766, 8.356, 16.806], [7.341, 5.344, 23.002], [2.086, 4.231, 23.292], [3.841, 2.82, 22.807], [1.567, 0.878, 15.841], [5.568, 10.284, 18.8], [0.667, 5.69, 13.618], [2.089, 10.176, 15.096], [2.523, 6.946, 17.927], [2.233, 6.267, 16.57], [7.454, 6.522, 19.054], [8.328, 4.728, 16.134], [10.203, 7.078, 18.757], [4.046, 1.278, 19.471], [3.175, 6.579, 15.43], [3.819, 1.862, 12.916], [5.945, 10.084, 16.663], [6.219, 4.463, 13.922], [10.15, 8.957, 15.939], [1.267, 8.235, 14.311], [6.902, 9.236, 15.858], [5.169, 6.286, 17.3], [0.506, 3.391, 14.155], [5.689, 6.16, 15.199], [10.474, 0.972, 15.49], [0.836, 6.804, 16.099], [9.111, 6.769, 20.984], [8.312, 6.145, 15.444]]}, "run_times": ["melt and quench of 2 cells with the learned potential PET-MAD, 64 runs (168 atoms): 2,026 to 5,715 s each on 4 vCPUs (AMD EPYC, Intel Xeon).", "r²SCAN relaxation in VASP, 127 runs (168 atoms): 1,042 to 12,945 s each on 16 vCPUs (AMD EPYC, Intel Xeon).", "HSE06 single point in VASP, 4 runs (168 atoms): 2,112 to 3,821 s each on 16 vCPUs (AMD EPYC)."]}